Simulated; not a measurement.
{"material": "4 layers of WSe₂, stacked as AbA BaB AcA CaC", "series": ["4 layers of WSe₂: the stacking changes"], "method": "Plane-wave PAW DFT in VASP, with static nuclei and a dipole correction, for a free-standing stack. It's relaxed in r²SCAN+rVV10 at 380 eV and 12×12 k-points, and again in each of rev-vdW-DF2, optB86b-vdW and LDA, on that method's own lattice. The lattice is the lone layer's. HSE06-D3(BJ) gives single points on the r²SCAN+rVV10 structures, at 350 eV and 6×6 k-points. Levels are generalised Kohn–Sham ones, on the mesh and the lines of symmetry, or for HSE06 on its mesh and at the main method's edges and valleys. Spin–orbit coupling is left out unless it's named, and starts with spin were tried in r²SCAN+rVV10. Each layer's type of structure is assumed, and it may never have been made in that form. The stacking is chosen, and keeps its threefold symmetry. It needn't be the lowest. The FFT grids are set by hand, so that compared runs share them, and VASP warns wherever one is under its accurate size.", "definitions": "A stacking's letters are its planes' sites from the bottom, with capitals for the anions and a space between layers. Two layers are parallel if the sites run the same way from the first plane of each to its second. The binding energy is against the layers alone on the same lattice, per area of one interface, and a spacing is between the facing planes of atoms. The potential's step is the electrostatic potential in the vacuum above less that below, and so is positive where the dipole points up. An electron's vacuum level is that much higher below than above. The polarisation is the dipole per area, which is ε₀ times the step. The moved electrons are those that cross the middle of a gap as the layers are put together.", "known_errors": ["Against measurements, r²SCAN+rVV10's mean absolute error, as a share of their mean, is 16% for the steps of BN's and four dichalcogenides' parallel stacks of 2 to 6 layers (chiefly Wang et al., arXiv:2108.07659, and Cao et al., arXiv:2407.20303; 14 values, mostly too low; 18% in changes between like cases, with 13 of 16 the right way; mark met); 0.3% for hexagonal layers' lattice constants, against their bulk crystals' (11 values, mostly too high; 2.2% in changes between like cases, with 53 of 53 the right way; mark met); 1.6% for the distances between layers' middles, against their bulk crystals' (13 values, mostly too high; 3.4% in changes between like cases, with 67 of 67 the right way; mark met). The marks are our own, and were set beforehand.", "r²SCAN+rVV10's steps are 10% off measured ones in bilayers and 20% in thicker stacks, for BN and dichalcogenides. It puts MoS₂'s above those of WS₂, MoSe₂ and WSe₂, where the one study of all four puts it lowest.", "The LDA has no long-range dispersion. Its binding energies in an early sample of bilayers differ from r²SCAN+rVV10's by 34% (144 cases, mostly below, and 50% at worst).", "Band edges and gaps weren't checked against measurements. These methods' gaps, HSE06's included, are usually under a free layer's quasiparticle gap."], "layers": [{"layer": "WSe₂", "structure": "trigonal prismatic (H)", "r²SCAN+rVV10": {"own_lattice_constant_A": 3.303, "strain_percent": 0.0, "size_of_its_own_step_V": 0.0}}], "each_layer_against_the_one_below": ["antiparallel", "parallel", "antiparallel"], "lattice_constant_A": {"r²SCAN+rVV10": 3.303, "rev-vdW-DF2": 3.299, "optB86b-vdW": 3.297, "LDA": 3.252}, "binding_energy_meV_per_A2": {"r²SCAN+rVV10": 22.25, "LDA": 13.11}, "spacings_from_the_bottom_A": {"r²SCAN+rVV10": [3.259, 3.268, 3.259], "rev-vdW-DF2": [3.176, 3.185, 3.175], "optB86b-vdW": [3.189, 3.2, 3.189], "LDA": [3.067, 3.091, 3.066]}, "potential's_step_mV": {"r²SCAN+rVV10": -49.3, "rev-vdW-DF2": -53.4, "optB86b-vdW": -50.6, "LDA": -65.1, "HSE06-D3(BJ)": -46.5}, "methods_agree_on_its_sign": "yes", "polarisation_pC_per_m": {"r²SCAN+rVV10": -0.437, "rev-vdW-DF2": -0.473, "optB86b-vdW": -0.448, "LDA": -0.576, "HSE06-D3(BJ)": -0.412}, "rise_of_the_mean_potential_at_the_atoms_from_each_layer_to_the_next_mV": {"r²SCAN+rVV10": [6.8, -48.1, -8.0], "rev-vdW-DF2": [9.2, -51.8, -10.7], "rev-vdW-DF2 with spin–orbit coupling": [8.8, -51.2, -10.7], "optB86b-vdW": [8.2, -49.1, -9.7], "LDA": [12.1, -62.8, -14.4], "HSE06": [7.2, -45.4, -8.2]}, "electrons_moved_up_across_each_gap_1e12_per_cm2": {"r²SCAN+rVV10": [-0.11, 1.47, 0.08]}, "gap_eV": {"r²SCAN+rVV10": 1.262, "rev-vdW-DF2": 1.072, "rev-vdW-DF2 with spin–orbit coupling": 0.955, "optB86b-vdW": 1.1, "LDA": 0.988, "HSE06": 1.657}, "valence_and_conduction_edges_against_the_vacuum_above_eV": {"r²SCAN+rVV10": [-5.104, -3.842], "rev-vdW-DF2": [-5.128, -4.055], "rev-vdW-DF2 with spin–orbit coupling": [-5.073, -4.119], "optB86b-vdW": [-5.091, -3.991], "LDA": [-5.111, -4.123], "HSE06": [-5.279, -3.622]}, "their_places": {"r²SCAN+rVV10": ["Γ, with 6%, 33%, 47% and 14% on the layers from the bottom", "0.53 of the way from Γ to K, with 22%, 42%, 26% and 10% on the layers from the bottom"], "rev-vdW-DF2 with spin–orbit coupling": ["Γ, with 6%, 32%, 48% and 15% on the layers from the bottom", "0.56 of the way from Γ to K, with 12%, 49%, 32% and 6% on the layers from the bottom"], "HSE06": ["Γ, with 7%, 34%, 46% and 14% on the layers from the bottom", "0.53 of the way from Γ to K, with 22%, 41%, 27% and 11% on the layers from the bottom"]}, "r²SCAN+rVV10_structure": {"cell_A": [[2.8606, -1.6516, 0.0], [2.8606, 1.6516, 0.0], [0.0, 0.0, 37.0]], "fractional_positions": {"Se": "0.0000 0.0000 0.1875; 0.0000 0.0000 0.2776; 0.3333 0.3333 0.3657; 0.3333 0.3333 0.4558; 0.0000 0.0000 0.5442; 0.0000 0.0000 0.6343; 0.6667 0.6667 0.7224; 0.6667 0.6667 0.8125", "W": "0.3333 0.3333 0.2325; 0.0000 0.0000 0.4108; 0.6667 0.6667 0.5892; 0.0000 0.0000 0.7675"}}, "run_times": ["r²SCAN+rVV10 relaxation in VASP, 3 runs (3 atoms): 64 to 145 s each on 8 vCPUs (AMD EPYC).", "r²SCAN+rVV10 relaxation in VASP (12 atoms): 1,226 s on 16 vCPUs (Intel Xeon).", "r²SCAN+rVV10 single point and bands in VASP (12 atoms): 226 s on 32 vCPUs (AMD EPYC).", "rev-vdW-DF2 relaxation in VASP, 3 runs (3 to 12 atoms): 63 to 399 s each on 8 vCPUs (AMD EPYC).", "rev-vdW-DF2 single point and bands in VASP (12 atoms): 151 s on 16 vCPUs (AMD EPYC).", "rev-vdW-DF2 single point and bands with spin–orbit coupling in VASP (12 atoms): 735 s on 32 vCPUs (AMD EPYC).", "optB86b-vdW relaxation in VASP, 3 runs (3 to 12 atoms): 81 to 248 s each on 8 vCPUs (AMD EPYC, Intel Xeon).", "optB86b-vdW single point and bands in VASP (12 atoms): 180 s on 16 vCPUs (AMD EPYC).", "LDA relaxation in VASP, 3 runs (3 to 12 atoms): 29 to 434 s each on 8 vCPUs (AMD EPYC).", "LDA single point and bands in VASP (12 atoms): 147 s on 16 vCPUs (AMD EPYC).", "r²SCAN+rVV10 single points with spin in VASP (12 atoms): 814 s on 16 vCPUs (AMD EPYC).", "r²SCAN+rVV10 single points of the layers, together and alone, in VASP (12 atoms): 354 s on 16 vCPUs (AMD EPYC).", "HSE06-D3(BJ) single point in VASP (12 atoms): 1,137 s on 32 vCPUs (AMD EPYC)."]}